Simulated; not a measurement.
{"formula": "Mg4NiO4(OH)2", "space_group": "P-3m1", "property": "magnetic ground state among collinear orders", "method": {"name": "r²SCAN+U+rVV10 (U = 2.4 eV on Ni)", "program": "dft", "known_error": "On oxides and halides with a U in our tests, it told rightly whether a magnet has a net moment or is an antiferromagnet in 158 of 184, missed measured ordered moments by 0.3 μB on average, and gave an order to 10 of 11 that really have none. Its competing phases and elements may have used any of our builds. Put on one zero, their energies agreed within 0.13 meV per atom in nine of ten, but about one magnetic run in fifty ended in another state."}, "notes": ["The moments are spins alone, and a site's is that within a sphere whose radius is about 0.4 of its atom's shortest bond.", "A label such as O3 counts that element's sites, in the structure's order.", "In our tests on oxides of divalent Mn or Ni, the gap in r²SCAN with a U was mostly too narrow, by up to 1.8 eV."], "caution": "Some of these results are doubtful; see the notes after them.", "values": {"magnetic_order": "ferromagnetic", "kind_of_order_is_decided_in_this_method": false, "net_moment_μB_per_formula_unit": 2.0, "magnetisation_T": 0.21, "site_moments_μB": {"Ni": 1.7, "O3": 0.13}, "list_of_orders": [{"order": "spins opposed in none of the Ni–Ni pairs at 3.00 Å, none at 5.20 Å and all at 14.47 Å", "energy_meV_per_magnetic_atom": 0.0}, {"order": "parallel spins", "energy_meV_per_magnetic_atom": 0}, {"order": "spins opposed in 1/3 of the Ni–Ni pairs at 3.00 Å, 2/3 at 5.20 Å and all at 14.47 Å", "energy_meV_per_magnetic_atom": 4.1}, {"order": "spins opposed in 2/3 of the Ni–Ni pairs at 3.00 Å, 1/3 at 5.20 Å and none at 14.47 Å", "energy_meV_per_magnetic_atom": 9.3}]}, "structure": {"cell": {"a": 3.003, "c": 14.472}, "sites": [["Mg", "2d", "1/3", "2/3", 0.1642], ["Mg", "2d", "1/3", "2/3", 0.6684], ["Ni", "1a", 0, 0, 0], ["O", "2c", 0, 0, 0.2478], ["O", "2d", "1/3", "2/3", 0.405], ["O", "2d", "1/3", "2/3", 0.9171], ["H", "2d", "1/3", "2/3", 0.4712]], "relaxed_in": "r²SCAN+U+rVV10 (U = 2.4 eV on Ni)", "starting_structure": "a calculated one, made by putting other elements into a structure from the Materials Project or the Crystallography Open Database and relaxing it with the learned potential PET-OMat"}, "ground_state": {"method": "r²SCAN+U+rVV10", "program": "dft", "energy_above_hull_meV_per_atom": 24}, "notes_on_the_results": {"notes": ["By their coarse meshes of k-points, the list's energies can be several meV off.", "The magnetic order is undecided, since the lowest states are too close to rank with confidence. One of them has opposed spins and no net moment, and the values are for another.", "This is the lowest state found from seven collinear starts. The list's distances and energies, per Ni, are from rougher runs with fewer k-points, on the structure relaxed from parallel spins. With the full k-points, and relaxed only where that promised a gain, the best other state lies within 0.1 meV per Ni of it. The list leaves out further states, from +11.0 up."]}}